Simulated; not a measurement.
{"step": "Co(Me-amd)2* + O* → Co(Me-amd)* + CH3NC(CH3)(O)NCH3*", "abbreviations": {"Me-amd": "N,N'-dimethylacetamidinate, C4H9N2"}, "face": "Co(0001)", "about": "Part of a network of reactions for the thermal atomic layer deposition of Co on itself. The slab was cut from the crystal at rev-vdW-DF2's lattice (a = 2.478, c = 4.003 Å), and is 6.0 Å thick, with its lowest 50% of atoms held. It's a magnet in rev-vdW-DF2, with up to 1.7 μB on an atom, and the learned potentials that proposed its structures take no spin. In rev-vdW-DF2's tests of this slab with Cl, CO and an adatom, a finer k-mesh than the energies' moved an energy of adsorption by up to 0.02 eV (1.2%), a wider cell (where the site was the same) by 0.01 eV (0.7%), and more held layers by 0.02 eV (0.9%), where the percentages are of those energies' mean size. r²SCAN+rVV10 makes the clean slab a stronger magnet than rev-vdW-DF2 does (1.80 μB an atom against 1.67), and can stand apart on it: counted from CH₄ and H₂, it puts a C atom 0.67 eV higher, against at most 0.13 on the pure metals without spin.", "method": "Plane-wave PAW DFT in our DFT code. rev-vdW-DF2 made the structures and vibrations, from starts that learned potentials proposed, and r²SCAN+rVV10, optB88-vdW and RPBE are single points on those structures. optB88-vdW is close kin to rev-vdW-DF2, so their agreement shows little, and RPBE has no dispersion, so it binds large fragments too weakly. A star marks what is adsorbed. Each fragment is alone in its cell on a clean face, where a film that grows is crowded and rough. Energies are electronic, with no zero-point energy unless they say so. The slab is Co100, with its lowest 50 atoms held, in a cell of 1.33 nm² by 22.5 Å, with a dipole correction. Its k-mesh is 2×2 shifted for structures and 2×2 shifted for energies, which are extrapolated from a Gaussian smearing of 0.2 eV. Each energy had a search for lower electronic states. rev-vdW-DF2's also tested for a magnet, and the other methods have spin only where it found one. Wavenumbers are with the slab held still, so by the reduced mass the stretch of a bond to one of its atoms is too low, by up to about half where that atom is much the lighter. Reactants and products are each at their lowest found, and apart, from runs that aren't among those timed here. For a metal complex that any cycle doses, a whole silane, H2, O2, O3 and N2O, that is only among the forms in which it lands from the gas. Atoms count as bonded within 1.22 times the sum of their covalent radii plus 0.1 Å, and hollows of different stacking aren't told apart.", "search": "The learned potential PET-MAD began 64 scans, and refined the lowest, which it also tried at 24 other places. Another learned potential climbed from 32 copies of the lowest tops. DFT tried 2 of the lowest paths, and a lower one may exist. Moves between sites and conformers are taken to be faster than the step. One calculator jumped between all these structures, which is the likely cause of any warning on its trajectory's energy.", "known_errors": ["Against 15 barriers of small molecules on Ru, Rh, Ir and NiAl, derived from measurements (three are those of functionals that match molecular beams, one of them RPBE), the mean absolute error was 0.41 eV (46% of the mean size) in rev-vdW-DF2, 0.50 (55%) in r²SCAN+rVV10, 0.35 (39%) in optB88-vdW and 0.16 (18%) in RPBE. On average rev-vdW-DF2 put the 7 from the gas 0.56 eV (77%) too low, the 5 splittings on the surface 0.29 eV (31%) too low and the 3 recombinations 0.28 eV (22%) too high. In rev-vdW-DF2, 29 differences between them of over 0.2 eV (0.87 on average) were 58% off, and 86% had the right sign. So rev-vdW-DF2 missed our pass mark (0.2 eV and 25%, with differences under 50% off and 85% right in sign). RPBE met it. Trends between faces are barely tested. No measured case had a halogen, a precursor or a large ligand, or was on Mo or a silicide.", "In all 26 whole reactions that were checked against tabulated enthalpies (of metal halides, carbonyls and RuO₄), all four methods put the way from the gaseous precursor to the film too far uphill, by a mean 1.6 to 1.9 eV a molecule (47% to 57% of the mean size). Their spread doesn't show this error, and how it's shared among the steps is unknown.", "A random 162 steps were searched again on PET-MAD alone, about three times as hard and from another seed. In rev-vdW-DF2 its top was over 0.1 eV lower (about 14% of a typical barrier) in 24, and that much higher in 11. Only 10 of the lower ones were converged saddles that lead to the products, and those were at most 0.5 eV lower.", "As a test of the program alone, VASP made r²SCAN+rVV10 single points on the same structures for 1099 steps of smaller fragments without spin. Its barriers differed from our DFT code's by a mean 0.004 eV (0.6% of their mean size), and by at most 0.03."], "outcome": "The top is a saddle that was converged on DFT's forces, with a negative curvature along its mode. DFT relaxations from its two sides gave the structures before and after it. Those could stop at 0.05 eV/Å, so either may be a shelf and no true minimum. It's the highest point of a path of several stages, not all of which DFT followed.", "top_above_the_reactants_eV": {"rev-vdW-DF2": 2.21, "r²SCAN+rVV10": 1.28, "optB88-vdW": 2.21, "RPBE": 2.14, "range": "0.93 eV, 47% of their mean size (0.93 eV without RPBE)"}, "reaction_energy_eV": {"rev-vdW-DF2": 1.41, "r²SCAN+rVV10": 1.18, "optB88-vdW": 1.4, "RPBE": 0.88, "range": "0.53 eV, 44% of their mean size (0.23 eV without RPBE)", "signs": "agree"}, "rates": {"about": "By transition-state theory, at kT/h over the highest in free energy of the top and the two sides, with no tunnelling, diffusion or count of equivalent paths. Where two fragments meet, a constant is per site, and is to be multiplied by both coverages. The adsorbate's atoms vibrate harmonically on a rigid slab, with imaginary modes and those under 50 cm⁻¹ raised to that, which understates the entropy of what is loosely bound.", "°C": [200, 300, 400], "forward": {"rev-vdW-DF2_zero_point_change_to_the_top_eV": -0.08, "rev-vdW-DF2_prefactor_over_the_top_at_300_°C_per_s": "2.8e+13", "log10_rate_constant_per_s": {"rev-vdW-DF2": [-9.3, -5.3, -2.4], "r²SCAN+rVV10": [0.6, 2.9, 4.5], "optB88-vdW": [-9.4, -5.3, -2.5], "RPBE": [-8.6, -4.7, -1.9], "range": [10.0, 8.2, 7.0], "range_without_RPBE": [10.0, 8.2, 7.0]}}, "backward": {"rev-vdW-DF2_zero_point_change_to_the_top_eV": -0.08, "rev-vdW-DF2_prefactor_over_the_top_at_300_°C_per_s": "6.2e+12", "log10_rate_constant_per_s": {"rev-vdW-DF2": [5.1, 6.5, 7.5], "r²SCAN+rVV10": [12.5, 12.6, 12.7], "optB88-vdW": [4.9, 6.4, 7.4], "RPBE": [0.1, 2.4, 4.0], "range": [12.4, 10.2, 8.7], "range_without_RPBE": [7.6, 6.2, 5.3]}}}, "in_rev-vdW-DF2": {"apart": {"Co(Me-amd)2*": "Co to 3 Co; N to 1 Co (×4); C to 1 Co (×2)", "O*": "O to 3 Co", "Co(Me-amd)*": "Co to 3 Co; N to 1 Co (×2)", "CH3NC(CH3)(O)NCH3*": "N to 2 Co (×2); O to 1 Co"}, "along_the_path": {"before": {"eV_against_the_top_on_the_structures_mesh": -2.24, "parting_Co1–N6_Å": 1.94, "forming_C7–O32_Å": 3.42, "bonded": "Co to 3 Co; N to 1 Co (×3); N to 2 Co; C to 1 Co; O to 3 Co"}, "top": {"eV_against_the_top_on_the_structures_mesh": 0.0, "parting_Co1–N6_Å": 3.75, "forming_C7–O32_Å": 1.56, "bonded": "Co to 3 Co; N to 1 Co (×2); C to 1 Co (×2); N to 2 Co (×2); O to 3 Co"}, "after": {"eV_against_the_top_on_the_structures_mesh": -0.1, "parting_Co1–N6_Å": 3.92, "forming_C7–O32_Å": 1.46, "bonded": "Co to 3 Co; N to 2 Co (×3); C to 1 Co (×2); N to 1 Co; O to 3 Co"}}, "at_the_top": {"bonds_to_the_slab_Å": {"Co1–Co(s)": [2.17, 2.3, 2.46], "N6–Co(s)": [2.02], "C7–Co(s)": [2.35], "N12–Co(s)": [2.02, 2.06], "N21–Co(s)": [1.98, 2.1], "C22–Co(s)": [2.16], "N27–Co(s)": [2.02], "O32–Co(s)": [1.97, 2.04, 2.08]}, "own_bonds_Å": {"C2–N6": 1.47, "N6–C7": 1.46, "C7–C8": 1.52, "C7–N12": 1.49, "N12–C13": 1.48, "C17–N21": 1.47, "N21–C22": 1.39, "C22–C23": 1.51, "Co1–N27": 1.95, "C22–N27": 1.4, "N27–C28": 1.47, "C7–O32": 1.56}, "bader_charge_e": -1.81, "bader_charges_e": {"Co1": 0.33, "C2": 0.3, "N6": -1.01, "C7": 0.87, "C8": 0.04, "N12": -1.0, "C13": 0.31, "C17": 0.3, "N21": -1.08, "C22": 0.66, "C23": 0.02, "N27": -1.06, "C28": 0.31, "O32": -0.98}, "work_function_eV": {"clean": 5.22, "with_it": 3.61}, "d_band_centre_of_the_bonded_atoms_when_clean_eV": -1.39, "moment_of_the_cell_μB": {"clean": 165.6, "with_it": 167.24}, "largest_move_of_a_slab_atom_Å": 0.26, "wavenumbers_cm-1": "36 73 91 94 110 114 121 127 141 158 172 184 200 211 224 227 231 239 245 250 270 278 288 300 317 353 357 364 384 389 427 448 490 503 512 563 564 621 732 741 792 898 985 990 1006 1007 1040 1061 1065 1070 1071 1075 1085 1096 1096 1116 1124 1177 1248 1277 1342 1348 1378 1383 1387 1388 1402 1403 1406 1409 1418 1422 1424 1426 1432 1441 1447 1451 2866 2867 2868 2874 2897 2918 2921 2934 2937 2952 2965 2968 2979 3002 3011 3040 3041 3056", "structure_Å": "Co1 0.00 0.00 1.75; C2 -2.78 2.97 2.74; H3 -2.57 2.54 3.74; H4 -3.51 3.79 2.86; H5 -1.84 3.41 2.37; N6 -3.22 1.93 1.80; C7 -4.48 1.29 2.15; C8 -4.92 1.44 3.60; H9 -4.18 1.04 4.30; H10 -5.87 0.91 3.74; H11 -5.09 2.50 3.82; N12 -4.51 -0.11 1.65; C13 -4.28 -1.10 2.72; H14 -5.11 -1.13 3.45; H15 -4.20 -2.10 2.28; H16 -3.33 -0.90 3.26; C17 1.82 3.07 2.63; H18 1.31 2.79 3.58; H19 2.82 3.46 2.85; H20 1.23 3.89 2.17; N21 1.83 1.91 1.73; C22 2.57 0.81 2.16; C23 3.69 0.97 3.16; H24 3.30 1.02 4.19; H25 4.38 0.12 3.09; H26 4.27 1.88 2.95; N27 1.87 -0.41 2.12; C28 2.36 -1.53 2.93; H29 1.70 -2.38 2.77; H30 2.37 -1.27 4.00; H31 3.38 -1.84 2.62; O32 -5.61 2.06 1.39; Co(s) 1.71 -0.69 0.13; Co(s) 0.48 1.59 0.16; Co(s) -0.87 -0.70 -0.10; Co(s) -1.99 1.48 0.25; Co(s) -4.40 1.58 -0.18; Co(s) -5.71 -0.65 0.11; Co(s) -3.27 -0.62 0.08; Co(s) 3.00 1.54 0.18; Co(s) -6.95 1.49 0.06; Co(s) -5.70 3.69 0.10"}}, "notes": ["Whatever has over nine atoms other than H is in a wider cell than the rest. Each energy is taken against its own cell's clean slab."], "doubts": ["Some of these results are doubtful; see the notes after them."], "notes_on_the_results": {"doubts": ["Co(Me-amd)2* changes the cell's moment by -1.3 μB in rev-vdW-DF2, but by +1.2 in r²SCAN+rVV10, so their magnetic states may differ.", "On a rigid slab the saddle has no imaginary mode, so its lowest one is left out of the rates.", "The top changes the cell's moment by +1.6 μB in rev-vdW-DF2, but by +4.7 in r²SCAN+rVV10, so their magnetic states may differ."]}, "run_times": ["a search for a fragment's poses with the learned potential PET-MAD (131 atoms): 2,868 s on 16 vCPUs (AMD EPYC).", "a search for a step's saddles with the learned potential PET-MAD (132 atoms): 7,894 s on 16 vCPUs (AMD EPYC).", "rev-vdW-DF2 search for a saddle and its ends in our DFT code, with the learned potential PET-MAD choosing the steps (132 atoms): 7,762 s on 16 vCPUs (AMD EPYC).", "rev-vdW-DF2 relaxation of a slab in our DFT code (100 atoms): 225 s on 16 vCPUs (AMD EPYC).", "rev-vdW-DF2 single point on a slab in our DFT code, with a search for lower electronic states, 3 runs (100 to 132 atoms): 259 to 497 s each on 16 vCPUs (AMD EPYC).", "r²SCAN+rVV10 single point on a slab in our DFT code, with a search for lower electronic states, 2 runs (100 to 132 atoms): 455 to 709 s each on 16 vCPUs (AMD EPYC).", "optB88-vdW single point on a slab in our DFT code, with a search for lower electronic states, 2 runs (100 to 132 atoms): 285 to 444 s each on 16 vCPUs (AMD EPYC, Intel Xeon).", "RPBE single point on a slab in our DFT code, with a search for lower electronic states, 2 runs (100 to 132 atoms): 281 to 769 s each on 16 vCPUs (AMD EPYC, Intel Xeon).", "searches for saddles and their ends with a learned potential, and not DFT (132 atoms): 26 s on one shared H100.", "rev-vdW-DF2 force constants of an adsorbate by finite differences in our DFT code, 6 runs (132 atoms): 1,599 to 3,110 s each on 16 vCPUs (AMD EPYC, Intel Xeon)."]}